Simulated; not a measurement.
{"formula": "SrNiSn2Ge", "space_group": "I4mm", "property": "band gap", "method": {"name": "HSE06, without phonons or spin–orbit coupling", "program": "dft", "known_error": "In our tests HSE06 closed several narrow gaps, of up to 0.3 eV, and an optical one of 0.75 eV. A zero can also be false where the real crystal has a lower symmetry."}, "values": {"band_gap_eV": 0.0, "band_gap_with_spin_orbit_eV": null}, "structure": {"cell": {"a": 4.613, "c": 10.608}, "sites": [["Sr", "2a", 0, 0, 0], ["Ni", "2a", 0, 0, 0.3525], ["Sn", "4b", 0, 0.5, 0.2458], ["Ge", "2a", 0, 0, 0.5702]], "relaxed_in": "r²SCAN", "starting_structure": "a calculated one from the Open Quantum Materials Database"}, "ground_state": {"method": "r²SCAN", "program": "dft", "energy_above_hull_meV_per_atom": 21, "band_gap_eV": 0.0, "band_gap_with_spin_orbit_eV": 0.0, "magnetic_order": "none"}, "notes_on_the_results": {"notes": ["HSE06 with spin–orbit coupling wasn't run, since so plain a metal would have no gap with it either."]}, "run_times": {"this_property": ["HSE06 single point with band energies (5 atoms, 147 k-points, bands at 5 k-points): 22 s on 16 vCPUs (AMD EPYC)."]}}